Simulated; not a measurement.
{"material": "amorphous Ga₂₀Ge₁₈S₅₀Se₁₂", "nominal_atomic_percent": {"Ga": 20.0, "Ge": 18.0, "S": 50.0, "Se": 12.0}, "how_its_cells_were_made": "A learned potential (a NEP) cooled 6 melts of about 100 atoms (starting temperature 1200 K) at 0.7 K/ps, under 0.3 GPa, and another, PET-MAD, annealed them. VASP, in r²SCAN+rVV10 without spin, then relaxed each glass's atoms and volume at 0 K. The melts were cooled under a load, which was chosen to bring six trial glasses near their measured densities. So fast a quench leaves more disorder than a real glass has, and the composition may really crystallise or unmix.", "cell": "Number 3 of 6. One cell's values scatter about the glass's.", "atoms_in_the_cell": {"Ga": 20, "Ge": 18, "S": 50, "Se": 12}, "structure": {"method": "A learned potential's quench, last relaxed in r²SCAN+rVV10 by our DFT code.", "cubic_cell_side_angstrom": 13.498, "positions_angstrom": {"Ga": [[2.8, 4.05, 7.53], [5.79, 5.0, 5.06], [8.39, 5.39, 11.95], [6.9, 8.78, 6.91], [0.05, 7.31, 7.68], [8.63, 2.8, 3.59], [6.78, 5.17, 1.04], [6.91, 13.15, 2.35], [2.12, 4.46, 4.09], [10.91, 5.28, 9.03], [10.51, 8.44, 6.41], [10.22, 13.16, 2.55], [2.31, 0.72, 8.02], [3.19, 1.1, 3.05], [2.0, 10.14, 7.97], [6.62, 8.14, 0.29], [11.03, 13.24, 10.84], [13.47, 12.72, 2.65], [9.67, 11.18, 8.24], [12.05, 9.48, 1.17]], "Ge": [[4.13, 5.82, 12.24], [8.06, 0.58, 9.56], [1.89, 3.45, 0.56], [8.26, 3.3, 7.16], [8.85, 9.92, 1.95], [12.45, 6.25, 12.12], [4.14, 9.51, 11.52], [5.17, 12.2, 8.3], [8.7, 8.19, 10.02], [4.29, 11.78, 4.8], [1.9, 12.39, 5.27], [12.35, 2.89, 3.16], [2.64, 2.72, 10.82], [3.84, 7.57, 6.41], [0.64, 6.75, 1.65], [0.08, 1.04, 10.66], [3.92, 11.69, 1.15], [9.88, 9.62, 11.75]], "S": [[6.34, 12.7, 10.1], [2.34, 0.49, 10.35], [2.7, 9.42, 5.95], [3.67, 10.89, 9.44], [8.47, 6.72, 0.37], [8.59, 1.19, 1.83], [3.52, 2.53, 12.85], [7.3, 6.54, 10.32], [6.75, 4.11, 3.1], [5.99, 11.18, 6.34], [10.87, 11.0, 10.23], [9.11, 0.65, 11.51], [10.57, 8.82, 2.7], [1.14, 2.57, 7.69], [4.97, 6.67, 0.86], [12.11, 0.76, 9.08], [5.24, 0.29, 3.92], [6.95, 5.07, 6.95], [8.98, 10.9, 13.38], [1.71, 1.01, 4.74], [11.91, 0.66, 3.79], [8.56, 11.75, 3.37], [12.81, 13.31, 12.28], [7.24, 2.57, 9.03], [4.04, 10.41, 3.0], [11.8, 11.93, 1.27], [9.1, 13.3, 7.82], [7.79, 9.88, 8.79], [8.1, 1.79, 5.5], [10.39, 3.81, 7.42], [2.87, 10.69, 12.94], [6.91, 9.08, 2.31], [0.47, 9.06, 9.04], [3.86, 3.68, 5.48], [10.54, 4.91, 11.32], [10.44, 4.03, 3.15], [1.83, 5.58, 13.34], [4.42, 0.52, 7.29], [0.02, 3.87, 4.72], [3.25, 3.32, 2.38], [11.78, 8.77, 12.48], [0.74, 8.94, 1.35], [0.5, 3.17, 11.26], [5.76, 12.73, 0.48], [1.99, 6.6, 3.36], [1.13, 12.32, 7.37], [10.44, 7.58, 8.76], [3.13, 7.65, 11.07], [2.13, 6.2, 6.93], [5.22, 7.83, 8.08]], "Se": [[4.09, 4.0, 9.53], [12.35, 7.2, 5.65], [6.37, 9.75, 12.05], [13.26, 5.45, 9.12], [0.48, 10.97, 4.12], [12.1, 5.81, 1.17], [7.02, 3.64, 12.76], [5.03, 7.17, 4.44], [13.31, 2.33, 1.01], [2.1, 13.34, 1.28], [8.41, 8.02, 5.35], [11.1, 10.72, 6.49]]}}, "density": {"method": "The volume that VASP's r²SCAN+rVV10 gave after the learned potential's quench.", "known_error": "It was about 4% under the measured density in 32 chalcogenide glasses and films.", "g_per_cm3": 3.55}, "thermal_conductivity": {"method": "Calculated by the harmonic theory of Allen and Feldman, in r²SCAN+rVV10 without spin, by our plane-wave PAW DFT code. That relaxed the cell's atoms again at its volume, to 0.003 eV/Å, and found its force constants by perturbation theory, at 420 eV and Γ. They were interpolated to 4×4×4 wavevectors, with the long-ranged forces of the Born charges. A mode's diffusivity sums its couplings to the others by the heat flux, and we gave that sum's delta function a Gaussian's standard deviation of 0.59 meV, which is four spacings of the lower half of the modes. The modes have Bose–Einstein statistics, and the structure is frozen at every temperature. Anharmonicity, the long free paths of sound waves, any electrons' heat and a film's interfaces are left out.", "known_error": "It usually reads low, and it failed its check on changes. For about 35 chalcogenide glasses and films at room temperature, it gave a median of about 0.75 of the measured value, and 0.6 to 1.15 for eight in ten. Most bulk selenides read about 0.7, as did Ge₂Sb₂Te₅, the best-measured film, while one laboratory's films and two Te-rich glasses mostly read high. It followed the changes among bulk Ge–Ga–Se glasses, but among like tellurides it did worse than assuming none. Other temperatures are unchecked, and many such glasses soften or crystallise below 600 K.", "at_300_k_w_per_m_k": 0.261, "along_x_y_and_z_at_300_k_w_per_m_k": [0.297, 0.245, 0.243], "by_temperature_w_per_m_k": {"100 K": 0.208, "150 K": 0.235, "200 K": 0.249, "250 K": 0.257, "300 K": 0.261, "400 K": 0.267, "500 K": 0.269, "600 K": 0.27}}, "dielectric_response": {"method": "Perturbation theory in r²SCAN+rVV10 by our DFT code, on one shifted k-point, with the ions' part from the harmonic modes at Γ. One soft mode can dominate that part in a cell.", "known_error": "These weren't checked against measurements, and defect levels in a quenched cell's gap can inflate them. In 99 chalcogenide cells the electronic constant was a median 6% above that of a method in VASP, and the static one 9%.", "electronic_dielectric_constant": 6.12, "static_dielectric_constant": 10.7, "mean_born_charges_e": {"Ga": 2.57, "Ge": 2.73, "S": -1.68, "Se": -1.38}}, "run_times": ["r²SCAN+rVV10 relaxation, perturbation theory with a field and Allen–Feldman sums in our DFT code (100 atoms): 1,643 s on 16 vCPUs (AMD EPYC)."]}